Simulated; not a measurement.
{"formula": "NaRuO(AsO4)", "space_group": "C2/c", "property": "band gap", "method": {"name": "HSE06, without phonons or spin–orbit coupling", "program": "dft", "known_error": "In our one test on a magnet of a 4d or 5d metal HSE06's gap was about 2 eV wider than the measured one, and in 44 magnetic insulators of 3d metals it missed by 0.7 eV on average."}, "notes": ["Whether the gap is direct is judged in the zone of the magnetic cell, which is twice as large as the crystal's primitive cell and folds its bands.", "An atomic sphere holds only a third to three quarters of a 4d or 5d ion's spin.", "The remaining notes are on the crystal's structure and ground state.", "r²SCAN can choose the wrong magnetic order, or give one to a crystal that really has none."], "caution": "The crystal's structure or ground state is in some doubt; see the notes after the results.", "values": {"band_gap_eV": 2.2, "gap_type": "direct", "least_direct_gap_eV": 2.2, "sizes_of_the_largest_moments_within_atomic_spheres_μB": {"Ru": 0.92}}, "structure": {"cell": {"a": 6.723, "b": 8.775, "c": 7.11, "beta": 114.24}, "sites": [["Na", "4e", 0, 0.3303, 0.25], ["Ru", "4a", 0, 0, 0], ["As", "4e", 0, 0.6846, 0.25], ["O", "4e", 0, 0.0592, 0.25], ["O", "8f", 0.1182, 0.2094, 0.6234], ["O", "8f", 0.1826, 0.4338, 0.9233]], "relaxed_in": "r²SCAN", "starting_structure": "a calculated one from the Alexandria database"}, "ground_state": {"method": "r²SCAN", "program": "dft", "energy_above_hull_meV_per_atom": 0, "band_gap_eV": 0.65, "magnetic_order": "antiferromagnetic"}, "notes_on_the_results": {"notes": ["The remaining notes are on the crystal's structure and ground state.", "The ground state leaves out spin–orbit coupling, which is strong on Ru, and can change or remove the moments, and with them the order and any gap."]}, "run_times": {"this_property": ["HSE06 single point with band energies (32 atoms, 3×3×3 k-mesh, bands at 11 k-points, spin-polarised): 2.7 min on 16 vCPUs (Intel Xeon)."]}}